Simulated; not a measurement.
{"formula": "NaBH4", "space_group": "P4_2/nmc", "property": "relaxed structure and ground state", "method": {"name": "r²SCAN+rVV10", "program": "dft", "in_general": "The crystal is relaxed with density functional theory in a plane-wave PAW code, using r²SCAN+rVV10, with spin. That is r²SCAN, a meta-GGA functional, with the nonlocal rVV10 term for dispersion forces. DFT starts from a learned potential's guess (PET-MAD or PET-OMat) where that lies near the starting structure, and from the starting structure too where the guess goes far. A few collinear magnetic orders are tried wherever a moment survives, and the relaxation keeps the starting symmetry unless such an order lowers it. All this is at 0 K, for perfectly ordered crystals, without zero-point energy, spin–orbit coupling or a Hubbard U.", "caveats": ["At room temperature it is cubic, with its BH₄ ions oriented at random. This is the ordered tetragonal form that it takes when cold."]}, "structure": {"origin_choice": 2, "cell": {"a": 4.26, "c": 5.766}, "sites": [["Na", "2a", 0.75, 0.25, 0.75], ["B", "2b", 0.75, 0.25, 0.25], ["H", "8g", 0.25, 0.5155, 0.6287]], "relaxed_in": "r²SCAN+rVV10", "starting_structure": "a calculated one from the Materials Project", "before_relaxation": {"space_group": "P4_2/nmc", "origin_choice": 2, "cell": {"a": 4.276, "c": 5.799}, "sites": [["Na", "2a", 0.75, 0.25, 0.75], ["B", "2b", 0.75, 0.25, 0.25], ["H", "8g", 0.25, 0.5168, 0.6293]]}}, "values": {"volume_Å3_per_atom": 8.72, "density_g_per_cm3": 1.2, "formation_energy_eV_per_atom": -0.389, "cohesive_energy_eV_per_atom": 3.19, "band_gap_eV": 6.74, "least_direct_gap_eV": 6.79, "magnetic_order": "none"}, "notes_on_the_results": {"notes": ["Relaxed NaBH₄: space group P4_2/nmc, 12 atoms in the primitive cell, 8.72 Å³ per atom, 1.20 g/cm³", "Neighbours: Na has 12 H (4 at 2.40 and 8 at 2.51 Å). B has 4 H at 1.22 Å. H has 1 B at 1.22 Å and 3 Na (1 at 2.40 and 2 at 2.51 Å).", "Formation energy: −0.389 eV per atom, from bcc Na (space group Im-3m), α-rhombohedral B (space group R-3m) and H₂ molecules.", "Magnetism: no moments survive from a start with parallel spins.", "Band gap (r²SCAN+rVV10): 6.74 eV, indirect, from Γ to a point near k = (0, 0, 0.2). At their nearest, the two edges' k-points lie 0.22 Å⁻¹ apart. The least direct gap is 6.79 eV, at a point near k = (0, 0, 0.16). Here k is in the reciprocal axes of the conventional cell."]}, "run_times": {"this_calculation": ["r²SCAN+rVV10 single point (12 atoms, 96 k-points, spin-polarised): 5 s on 4 vCPUs (AMD EPYC).", "r²SCAN+rVV10 relaxation (12 atoms, 96 k-points, 7 steps): 6 s on 4 vCPUs (AMD EPYC).", "r²SCAN+rVV10 relaxation (12 atoms, 360 k-points, 2 steps): 5 s on 16 vCPUs (Intel Xeon).", "r²SCAN+rVV10 single point with band energies, 2 runs (12 atoms, 96 k-points): 4 s (bands at 20 k-points) and 5 s (bands at 78 k-points) on 4 vCPUs (AMD EPYC).", "Together these used 2.7 vCPU-minutes."]}}